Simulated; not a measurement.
{"formula": "Hf2(CN2)N2", "space_group": "P-3m1", "property": "point defect", "of": {"defect": "interstitial Hf"}, "method": {"name": "r²SCAN supercell at one k-point, searched from several starting structures in PBEsol, corrected for its size, and set against HSE06's band edges", "program": "VASP 6.6.1, with our DFT code for the band edges and the permittivity, and pydefect 0.10.1 for the correction", "known_error": "This sort of defect wasn't checked systematically, but donors' levels deeper than 0.1 eV were 0.4 eV from measured ones on average, and anion vacancies' 0.6 eV; formation energies were 0.5 eV off for Schottky and Frenkel pairs, nearly all in halides, and a like calculation of neutral oxygen vacancies was 0.8 eV off."}, "notes": ["Charges from +4 to −4 were calculated, in a supercell of 63 atoms whose images lie 10.1 Å apart. There, at one mean-value k-point, away from Γ, VASP relaxed 22 defect structures with PBEsol, and then, with r²SCAN, the best at each charge that the defect held. A relaxation stops, often at its first step in the second functional, once it is predicted to gain under 4 meV more in the first or 8 meV in the second, and that gain is counted. One that runs out of steps may have up to 50 meV left. The size correction (after Kumagai and Oba) uses a static permittivity of 16.9 to 18.3 by axis.", "The remaining notes are on the crystal's structure and ground state.", "The gap in r²SCAN is typically 20 to 30% too narrow, by our tests."], "caution": "Some of these results are doubtful; see the notes after them.", "structure": {"cell": {"a": 3.515, "c": 8.04}, "sites": [["Hf", "2d", "1/3", "2/3", 0.3358], ["C", "1a", 0, 0, 0], ["N", "2c", 0, 0, 0.1524], ["N", "2d", "1/3", "2/3", 0.6057]], "relaxed_in": "r²SCAN", "starting_structure": "a calculated one, made by putting other elements into a structure from the Materials Project or the Crystallography Open Database and relaxing it with the learned potential PET-OMat"}, "values": {"host_band_gap_eV": 3.54, "stable_charges": [4, 2, 0, -1, -2, -3], "transition_levels": [{"charges": "+4/+2", "above_valence_band_eV": 1.41, "below_conduction_band_eV": 2.13}, {"charges": "+2/0", "above_valence_band_eV": 1.92, "below_conduction_band_eV": 1.63}, {"charges": "0/-1", "above_valence_band_eV": 2.78, "below_conduction_band_eV": 0.76}, {"charges": "-1/-2", "above_valence_band_eV": 3.08, "below_conduction_band_eV": 0.47}, {"charges": "-2/-3", "above_valence_band_eV": 3.47, "below_conduction_band_eV": 0.07}], "formation_energy_with_fermi_level_at_valence_band_top_eV": {"+4": 0.51, "+3": 2.43, "+2": 3.34, "+1": 5.45, "0": 7.17, "-1": 9.95, "-2": 13.03, "-3": 16.5, "-4": 20.78}, "formation_energy_with_fermi_level_in_mid_gap_eV": 6.88, "growth_for_these_energies": {"chemical_potentials_from_elements_at_0_K_eV": {"Hf": -4.06}, "in_equilibrium_with": ["elemental C", "solid Hf₃N₄ from the Materials Project"]}, "unpaired_electrons": {"+4": 0, "+2": 0, "0": 0, "-1": 1, "-2": 0, "-3": 1}, "capture_of_a_carrier": {"charge_before": 1, "captures": "electron", "zero_phonon_line_eV": 1.82, "relaxation_energy_eV": 1.01, "mean_phonon_energy_meV": 44, "huang_rhys_factor": 23.0, "classical_barrier_to_nonradiative_capture_eV": 0.16, "emission_peak_if_radiative_eV": 0.8, "emission_width_at_300_K_eV": 0.6}}, "ground_state": {"method": "r²SCAN", "program": "our DFT code", "energy_above_hull_meV_per_atom": 0, "magnetic_order": "none"}, "notes_on_the_results": {"notes": ["Aligned by the mean electrostatic potential, HSE06's valence-band top lies 0.42 eV below r²SCAN's, and its conduction-band bottom 0.32 eV above r²SCAN's, whose gap is 2.81 eV with the supercell's settings. These values leave out spin–orbit coupling, which hardly changes the ground state's gap. Unless it is said below, a deep level stays put while those edges move, so its depth changes by that edge's shift.", "The level (+4/+2) takes more than one electron at once (negative U), and there the charge +3 lies 0.50 eV higher. The level (+2/0) takes more than one electron at once (negative U), and there the charge +1 lies 0.19 eV higher.", "At a charge of +4, it has 5 N at 2.00 to 2.22 Å, and 2 Hf atoms have moved 0.8 to 1.0 Å away from it. At a charge of +2, it has 4 N at 2.10 to 2.25 Å and 3 C at 2.16 to 2.38 Å, and one C atom has moved 0.8 Å off its site. At a charge of 0, it has 3 C at 2.14 to 2.32 Å, 4 N at 2.16 to 2.28 Å and 2 Hf at 2.94 Å. At a charge of −1, with one unpaired electron and 44% of the atoms' spin on one C, it has 3 C at 2.14 to 2.45 Å, 5 N at 2.15 to 2.43 Å and 2 Hf at 2.96 Å, and one C atom has moved 0.8 Å away from it. At a charge of −2, it has 5 N at 2.08 to 2.40 Å and 3 C at 2.14 to 2.41 Å, and one C atom has moved 1.0 Å away from it.", "At a charge of −4 it or the atoms near it can rearrange, but the best such structure that was found misses being stable by 0.74 eV where it comes nearest: it has 4 C at 2.18 to 2.43 Å, 5 N at 2.21 to 2.36 Å and 3 Hf at 2.85 to 3.08 Å, and 2 C atoms have moved 0.9 to 1.0 Å towards it.", "By these energies the crystal can't form from N₂ at 1000 K and 1 bar (−1.03 eV for N), so the growth that needs the least of that gas is taken, whether or not it is the best. From its element at 0 K, whatever else that would form, it costs 4.06 eV less.", "At a charge of +1 the defect can capture an electron from the conduction-band bottom, which frees 1.82 eV. The atoms then move, by 5.2 amu^½ Å in mass-weighted distance, and give 1.01 eV to phonons, so the emission peaks at 0.80 eV. Of that relaxation, 0.22 eV is the correction for the cell's size, mostly for the ions' polarisation beyond it. The motion and its forces are only those within the cell. By the forces that set off that motion, the phonons' mean energy is 44 meV, and so the Huang–Rhys factor is 23. That makes the band 0.50 eV wide at half its height in the cold, and 0.60 eV at 300 K. The two states' parabolas cross 0.16 eV up, which is the classical barrier to capture without light. Any error in HSE06's gap passes into these energies. This capture is at the level (+1/0), 1.72 eV above the valence-band top and 1.82 eV below the conduction-band bottom. That isn't among the levels above, since the state at a charge of +1 misses being stable by 0.19 eV where it comes nearest. In that state, with one unpaired electron and 48% of the atoms' spin on one Hf, it has 5 N at 2.12 to 2.58 Å and 3 C at 2.14 to 2.44 Å. Stiff modes rule the phonons' mean energy, so the Huang–Rhys factor is a lower bound. This isn't the light of a transition within Hf's own d or f shells, which wasn't calculated. In our tests in GaN, this method's emission peaks were 0.15 to 0.9 eV too low.", "At a charge of −3 at least one starting structure didn't settle, or rearranged the whole cell, and is left out. Where Hf has a partly filled d or f shell, its levels are less sure, since r²SCAN misplaces such a shell. That near the conduction-band bottom, and at so high a charge, (−2/−3) may not lie in the gap at all, given the error of the correction for the cell's size.", "The size correction reaches 2.3 eV, so the energy at a charge of +4 is less sure. The level (−2/−3) lies inside r²SCAN's own conduction band, and would leave the gap if it moved with that edge to HSE06's. Its structure at a charge of −3 isn't described here, and may differ by bonds that are broken or made. Each charge's spin was chosen at a k-point that splits degenerate levels, and in PBEsol unless another came close there, so a higher one may be the true one. Only its likeliest places were calculated, so a lower one may have been missed. Only the nearest neighbours are listed, so longer bonds may be left out. HSE06 often makes so wide a gap too narrow, by a few tenths of an eV or, in the widest, by over 2 eV, so levels may lie further from one edge or both than is given, and one just inside the true gap may be missed. The edges' error also passes into the formation energies of charged states, and of those with a shallow or localised carrier."]}, "run_times": {"this_property": ["Our DFT code, r²SCAN single point (7 atoms, 144 k-points): 6 s on 4 vCPUs (AMD EPYC).", "Our DFT code, HSE06 single point with band energies (7 atoms, 144 k-points, bands at 1 k-point): 23 s on 16 vCPUs (AMD EPYC).", "Our DFT code, r²SCAN single point with band energies (7 atoms, 243 k-points, bands at 4 k-points): 6 s on 4 vCPUs (AMD EPYC).", "Our DFT code, r²SCAN DFPT Γ-point phonons, permittivity and Born charges with their ground state (7 atoms, 144 k-points, further k-points of its own for the field's response): 16 s on 16 vCPUs (AMD EPYC).", "pydefect, finite-size charge corrections, 34 runs: 2 to 3 s each on 4 vCPUs, summing to 77 s.", "Its runs, timed or not, include those on the perfect crystal, and any on an element, but not those behind its hull of competing phases."]}}